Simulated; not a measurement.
{"formula": "HgBeS2", "space_group": "Pna2_1", "property": "point defect", "of": {"defect": "Li on Be's site"}, "method": {"name": "r²SCAN supercell at one k-point, searched from several starting structures in PBEsol, corrected for its size, and set against HSE06's band edges", "program": "VASP 6.6.1, with our DFT code for the band edges and the permittivity, and pydefect 0.10.1 for the correction", "known_error": "Twenty-four acceptors' levels were 0.26 eV from measured ones on average, and mostly too deep; formation energies were 0.5 eV off for Schottky and Frenkel pairs, nearly all in halides, and a like calculation of neutral oxygen vacancies was 0.8 eV off."}, "notes": ["Charges from +1 to −1 were calculated, in a supercell of 64 atoms whose images lie 11.8 Å apart. There, at one mean-value k-point, away from Γ, VASP relaxed nine defect structures with PBEsol, and then, with r²SCAN, the best at each charge that the defect held. A relaxation stops, often at its first step in the second functional, once it is predicted to gain under 4 meV more in the first or 8 meV in the second, and that gain is counted. One that runs out of steps may have up to 50 meV left. The size correction (after Kumagai and Oba) uses a static permittivity of 12.7 to 13.5 by axis.", "This Li has no valence electron left to give once the defect's charge is −1, so at +1 the further holes are on the host's atoms. Only the nearest neighbours are listed, so longer bonds may be left out. HSE06 often makes so wide a gap too narrow, by a few tenths of an eV or, in the widest, by over 2 eV, so levels may lie further from one edge or both than is given, and one just inside the true gap may be missed. The edges' error also passes into the formation energies of charged states, and of those with a shallow or localised carrier.", "The remaining notes are on the crystal's structure and ground state.", "The gap in r²SCAN is typically 20 to 30% too narrow, by our tests."], "caution": "Some of these results are doubtful; see the notes after them.", "structure": {"cell": {"a": 6.446, "b": 7.65, "c": 6.249}, "sites": [["Hg", "4a", 0.0867, 0.1249, 0], ["Be", "4a", 0.0701, 0.6254, 0.0065], ["S", "4a", 0.0507, 0.5936, 0.6683], ["S", "4a", 0.1122, 0.1553, 0.5956]], "relaxed_in": "r²SCAN", "starting_structure": "a calculated one from the Alexandria database"}, "values": {"host_band_gap_eV": 2.58, "stable_charges": [1, -1], "further_charges_may_be_stable": true, "transition_levels": [{"charges": "+1/-1", "above_valence_band_eV": 0.46, "below_conduction_band_eV": 2.12}], "formation_energy_with_fermi_level_at_valence_band_top_eV": {"+1": 0.61, "-1": 1.52}, "formation_energy_with_fermi_level_in_mid_gap_eV": 0.24, "growth_for_these_energies": {"favours_the_defect": "most", "chemical_potentials_from_elements_at_0_K_eV": {"Li": -2.27, "Be": -2.44}, "in_equilibrium_with": ["the phases into which the crystal would decompose, in its place", "elemental S", "solid BeS from the Materials Project", "solid Li₂S from the Materials Project"]}}, "ground_state": {"method": "r²SCAN", "program": "our DFT code", "energy_above_hull_meV_per_atom": 44, "magnetic_order": "none"}, "notes_on_the_results": {"notes": ["Aligned by the mean electrostatic potential, HSE06's valence-band top lies 0.40 eV below r²SCAN's, and its conduction-band bottom 0.19 eV above r²SCAN's, whose gap is 1.99 eV with the supercell's settings. These values leave out spin–orbit coupling, which hardly changes the ground state's gap. Unless it is said below, a deep level stays put while those edges move, so its depth changes by that edge's shift.", "The level (+1/−1) takes more than one electron at once, but there the charge 0 lies 0.08 eV higher with its hole self-trapped (and its self-interaction taken out), so near that a negative U isn't shown.", "At a charge of −1, it has 4 S at 2.30 Å, where Be had 4 S at 2.11 to 2.13 Å. At a charge of +1, it has 4 S at 2.20 to 2.32 Å, where Be had 4 S at 2.11 to 2.13 Å, and lies 0.5 Å off the site, and 2 S atoms have moved 0.7 to 0.8 Å off their sites, and two S have formed a bond of 2.12 Å.", "These energies put the crystal 44 meV per atom above its competing phases of other formulas, so it is taken as level with them, which narrows the chemical potentials' range or fixes them.", "The following capture's numbers are only for information, and aren't settled, since one of its two states is never stable. At a charge of 0 the defect can capture an electron from the conduction-band bottom, which frees 2.20 eV. The atoms then move, by 3.8 amu^½ Å in mass-weighted distance, and give 0.46 eV to phonons, so the emission peaks at 1.74 eV. Of that relaxation, 0.13 eV is the correction for the cell's size, mostly for the ions' polarisation beyond it. The motion and its forces are only those within the cell. By the forces that set off that motion, the phonons' mean energy is 39 meV, and so the Huang–Rhys factor is 12. That makes the band 0.32 eV wide at half its height in the cold, and 0.39 eV at 300 K. The two states' parabolas cross 1.7 eV up, which is the classical barrier to capture without light. Any error in HSE06's gap passes into these energies. This capture is at the level (0/−1), 0.38 eV above the valence-band top and 2.20 eV below the conduction-band bottom. That isn't among the levels above, since the state at a charge of 0 misses being stable by 0.08 eV where it comes nearest. In that state the hole traps itself. It is shared by two S, which close from 3.34 to 3.07 Å and hold 33% and 21% of its orbital.", "With the Fermi level at the valence-band top, the formation energy is 1.15 eV at a charge of 0. By these runs that charge is never stable.", "With the Fermi level less than 1.05 eV below the conduction-band bottom its energy is below zero, so it would form until it had pushed the Fermi level back."]}, "run_times": {"this_property": ["Our DFT code, r²SCAN single point (16 atoms, 36 k-points): 13 s on 4 vCPUs (AMD EPYC).", "Our DFT code, HSE06 single point (16 atoms, 36 k-points): 59 s on 16 vCPUs (AMD EPYC).", "Our DFT code, r²SCAN single point with band energies (16 atoms, 64 k-points, bands at 4 k-points): 16 s on 4 vCPUs (AMD EPYC).", "Our DFT code, r²SCAN DFPT Γ-point phonons, permittivity and Born charges with their ground state (16 atoms, 54 k-points, further k-points of its own for the field's response): 54 s on 16 vCPUs (AMD EPYC).", "pydefect, finite-size charge corrections, 12 runs: 2 to 3 s each on 4 vCPUs, summing to 28 s.", "Its runs, timed or not, include those on the perfect crystal, and any on an element, but not those behind its hull of competing phases."]}}